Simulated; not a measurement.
{"formula": "Al2AsP", "space_group": "P-4m2", "property": "elastic stiffness", "method": {"name": "r²SCAN, from the stresses under strains of about 1% with the atoms relaxed, at 0 K", "program": "dft", "known_error": "In our tests of r²SCAN on semiconductors and insulators without moments, the bulk modulus was typically 6% from the measured one (167 crystals), and the shear modulus 4%, mostly too high (57)."}, "notes": ["The constants are the independent ones, in Voigt's notation, with x along a and y in the plane of a and b.", "The first three moduli are a polycrystal's, as Hill's means of Reuss's and Voigt's bounds, and they give the sound speeds and the Debye temperature. The hydrostatic bulk modulus is a single crystal's, in the limit of zero pressure. The minimum conductivity is Cahill's estimate of what vibrations alone would carry in the same solid fully disordered, at high temperature, and isn't the crystal's.", "An elastically stable crystal can still have unstable vibrations.", "The remaining notes are on the crystal's structure and ground state.", "The gap in r²SCAN is typically 20 to 30% too narrow, by our tests."], "structure": {"cell": {"a": 3.943, "c": 5.578}, "sites": [["Al", "2g", 0, 0.5, 0.2581], ["As", "1a", 0, 0, 0], ["P", "1c", 0.5, 0.5, 0.5]], "relaxed_in": "r²SCAN", "starting_structure": "a calculated one, made by putting other elements into a structure from the Materials Project or the Crystallography Open Database and relaxing it with the learned potential PET-OMat"}, "values": {"bulk_modulus_GPa": 82.9, "shear_modulus_GPa": 48.2, "young_modulus_GPa": 121, "poisson_ratio": 0.26, "elastically_stable": true, "elastic_constants_GPa": {"C11": 157, "C12": 31.3, "C13": 60.9, "C33": 127, "C44": 62.3, "C66": 32.9}, "density_g_per_cm3": 3.06, "hydrostatic_bulk_modulus_GPa": 82.9, "bulk_modulus_bounds_GPa": [82.9, 82.9], "shear_modulus_bounds_GPa": [45.9, 50.6], "universal_anisotropy_index": 0.52, "bulk_over_shear_modulus": 1.72, "young_moduli_along_x_y_z_GPa": [127, 127, 87.1], "linear_compressibilities_along_x_y_z_per_TPa": [4.02, 4.02, 4.03], "longitudinal_sound_speed_km_per_s": 6.94, "transverse_sound_speed_km_per_s": 3.97, "mean_sound_speed_km_per_s": 4.41, "debye_temperature_K": 471, "minimum_lattice_thermal_conductivity_W_per_m_K": 1.1}, "ground_state": {"method": "r²SCAN", "program": "dft", "energy_above_hull_meV_per_atom": 7, "magnetic_order": "none"}, "run_times": {"this_property": ["r²SCAN relaxation in a fixed cell for the elastic constants, 4 runs (4 atoms, 216 k-points): from 8 s to 16 s (both of those: 3 steps) on 4 vCPUs, summing to 53 s."]}}